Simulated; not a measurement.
{"formula": "Tl3CeBi3Se8", "space_group": "R-3m", "property": "orbital make-up of the electronic states", "method": {"name": "r²SCAN+rVV10, with Löwdin's projections of the states", "program": "our DFT code", "known_error": "In our tests on 61 crystals, our DFT code and VASP agreed within 0.05 eV on a centre and 1 point on a share nine times in ten, but another choice of orbitals often changes a share by 10 to 60% of itself, and typically moves a centre by 0.1 eV, or by 0.3 for an early metal's d and 0.7 for a metal's p."}, "notes": ["Our DFT code projects the states on free atoms' orbitals, made orthogonal by Löwdin's method, and our own script averages over energy, so counts and shares are approximate.", "A shell's centre is the mean energy of the middle 80% of its filled states, over all its element's atoms, and its marks are the means around their 10% and 90% points. Its count includes its share of the bonds, so a formally empty shell has one too.", "Energies are from the valence-band top, and states are counted down to −12 eV, or −17 for Tl 6s, Tl 6p, Ce 5d, Bi 6s, Bi 6p and Se 4p. A shell may have gaps between its marks, so its centre is a mean and needn't be a level. Weight in a distant band can pull a mark far out, and the centre too.", "The shares of the highest filled and the lowest empty state are means over any states that are degenerate with them. Those within 0.3 eV can differ, since a flatter band nearby can outweigh that state.", "The rest of the states lies in shells that aren't named, such as most elements' outer s, or in no orbital, as between the atoms. Most metals' empty p shells aren't projected on, so their neighbours' counts and shares take in part of that weight.", "The d shell of Ce is wide enough to take in part of the neighbours' states, so its weight in the filled states can be too high.", "The remaining notes are on the crystal's structure and ground state.", "r²SCAN leaves the 4f electron of trivalent Ce at the Fermi level, which can make an insulator a metal. A partly filled 4f shell has several states in r²SCAN, and a calculation can end in one that is up to 0.1 eV per atom above the lowest.", "The ground state's two gaps alone don't show whether spin–orbit coupling has inverted the bands.", "Without spin–orbit coupling, the gap in r²SCAN+rVV10 of a compound of Pb, Bi or Po can be far wider than the real one, as it is in PbTe and Bi₂Te₃.", "With spin–orbit coupling a gap in r²SCAN+rVV10 is usually too narrow, unless the bands are inverted, so it needn't be nearer the real one than the gap without."], "caution": "The crystal's structure or ground state is in some doubt; see the notes after the results.", "values": {"filled_shells": {"Tl 6s": {"electrons_per_atom": 1.9, "centre_eV": -4.63, "lower_mark_eV": -5.8, "upper_mark_eV": -0.8}, "Tl 6p": {"electrons_per_atom": 1.0, "centre_eV": null, "lower_mark_eV": null, "upper_mark_eV": -1.3}, "Ce 5d": {"electrons_per_atom": 2.1, "centre_eV": null, "lower_mark_eV": null, "upper_mark_eV": -1.0}, "Ce 4f": {"electrons_per_atom": 1.0, "centre_eV": -1.16, "lower_mark_eV": -2.0, "upper_mark_eV": -0.6}, "Bi 6s": {"electrons_per_atom": 2.0, "centre_eV": -10.39, "lower_mark_eV": -13.6, "upper_mark_eV": -3.8}, "Bi 6p": {"electrons_per_atom": 2.3, "centre_eV": null, "lower_mark_eV": null, "upper_mark_eV": -2.2}, "Se 4p": {"electrons_per_atom": 4.5, "centre_eV": -2.24, "lower_mark_eV": -4.7, "upper_mark_eV": -0.9}}, "shares_within_0.3_eV_of_the_valence_band_top_percent": {"Se 4p": 57, "Tl 6s": 18, "Bi 6s": 7, "Ce 5d": 7, "Bi 6p": 4, "Ce 4f": 3, "Tl 6p": 1, "the rest": 3}, "shares_within_0.3_eV_of_the_conduction_band_bottom_percent": {"Ce 4f": 97, "Se 4p": 1, "Bi 6p": 1}, "shares_of_the_highest_filled_state_percent": {"Se 4p": 56, "Tl 6s": 21, "Ce 5d": 11, "Bi 6s": 10, "the rest": 2}, "shares_of_the_lowest_empty_state_percent": {"Ce 4f": 85, "Tl 6p": 6, "Bi 6p": 5, "Se 4p": 1, "the rest": 3}}, "structure": {"cell": {"a": 8.424, "c": 22.757}, "sites": [["Tl", "9d", 0.5, 0, 0.5], ["Ce", "3a", 0, 0, 0], ["Bi", "9e", 0.5, 0, 0], ["Se", "6c", 0, 0, 0.2603], ["Se", "18h", 0.1631, 0.8369, 0.0711]], "relaxed_in": "r²SCAN+rVV10", "starting_structure": "a calculated one from the Alexandria database"}, "ground_state": {"method": "r²SCAN+rVV10", "program": "our DFT code", "energy_above_hull_meV_per_atom": 37, "magnetic_order": "none"}, "notes_on_the_results": {"notes": ["Part of Tl 6p lies far down, among the s bands, which pull its lower mark down to −12.9 eV, and can pull its centre too, which comes out at −4.45 eV, so neither is given as a value.", "Part of Ce 5d lies far down, among the s bands, which pull its lower mark down to −12.4 eV, and can pull its centre too, which comes out at −3.52 eV, so neither is given as a value.", "Part of Bi 6p lies far down, among the s bands, which pull its lower mark down to −10.6 eV, and can pull its centre too, which comes out at −3.98 eV, so neither is given as a value.", "These states are calculated without spin–orbit coupling, which would split Bi 6p, Ce 4f, Se 4p and Tl 6p, and could mix or swap the make-up of the band edges.", "The remaining notes are on the crystal's structure and ground state.", "Its Ce comes out tetravalent, with no moment, which is doubtful in a compound without N, O, F or Cl: in our tests Ce was trivalent in all 30 such compounds that had a gap and a measured structure, though most of their formulas ask for that. So the real crystal, if it exists, may have moments on Ce, and then a narrower gap or none, whatever the method's usual error."]}, "run_times": {"this_property": ["Our DFT code, r²SCAN+rVV10 single point with density of states (15 atoms, 5×5×5 k-mesh, 8×8×8 k-mesh for the density of states): 76 s on 16 vCPUs (Intel Xeon)."]}}